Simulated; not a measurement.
{"formula": "K3ZnH5", "space_group": "I4/mcm", "property": "orbital make-up of the electronic states", "method": {"name": "r²SCAN, with Löwdin's projections of the states", "program": "our DFT code", "known_error": "In our tests on 61 crystals, our DFT code and VASP agreed within 0.05 eV on a centre and 1 point on a share nine times in ten, but another choice of orbitals often changes a share by 10 to 60% of itself, and typically moves a centre by 0.1 eV, or by 0.3 for an early metal's d and 0.7 for a metal's p."}, "notes": ["Our DFT code projects the states on free atoms' orbitals, made orthogonal by Löwdin's method, and our own script averages over energy, so counts and shares are approximate.", "A shell's centre is the mean energy of the middle 80% of its filled states, over all its element's atoms, and its marks are the means around their 10% and 90% points. Its count includes its share of the bonds, so a formally empty shell has one too.", "In our tests against measurement (in arXiv:1505.05245 and arXiv:2007.11150), r²SCAN put the d states of Zn and Cd 1.6 to 3.2 eV too high.", "Energies are from the valence-band top, and states are counted down to −12 eV, or −17 for K 3p and Zn 3d. A shell may have gaps between its marks, so its centre is a mean and needn't be a level. Weight in a distant band can pull a mark far out, and the centre too.", "The shares of the highest filled and the lowest empty state are means over any states that are degenerate with them. Those within 0.3 eV can differ, since a flatter band nearby can outweigh that state.", "The remaining notes are on the crystal's structure and ground state.", "The gap in r²SCAN is typically 20 to 30% too narrow, by our tests."], "caution": "Some of these results are doubtful; see the notes after them.", "values": {"filled_shells": {"K 3p": {"electrons_per_atom": 6.0, "centre_eV": -13.06, "lower_mark_eV": -13.2, "upper_mark_eV": -12.9}, "Zn 3d": {"electrons_per_atom": 10.0, "centre_eV": -5.47, "lower_mark_eV": -5.7, "upper_mark_eV": -4.6}, "H 1s": {"electrons_per_atom": 1.6, "centre_eV": -1.48, "lower_mark_eV": -5.1, "upper_mark_eV": -0.3}}, "shares_within_0.3_eV_of_the_valence_band_top_percent": {"H 1s": 87, "Zn 3d": 1, "the rest": 12}, "shares_within_0.3_eV_of_the_conduction_band_bottom_percent": {"H 1s": 3, "the rest": 97}, "shares_of_the_highest_filled_state_percent": {"H 1s": 95, "the rest": 5}, "shares_of_the_lowest_empty_state_percent": {"H 1s": 1, "the rest": 99}}, "structure": {"cell": {"a": 7.462, "c": 11.124}, "sites": [["K", "4a", 0, 0, 0.25], ["K", "8h", 0.179, 0.679, 0], ["Zn", "4b", 0, 0.5, 0.25], ["H", "4c", 0, 0, 0], ["H", "16l", 0.125, 0.625, 0.3379]], "relaxed_in": "r²SCAN", "starting_structure": "a measured one, of the deuterated compound, from the Crystallography Open Database"}, "ground_state": {"method": "r²SCAN", "program": "our DFT code", "energy_above_hull_meV_per_atom": 0, "magnetic_order": "none"}, "notes_on_the_results": {"notes": ["The highest energy at which K 3p holds most of the states is −12.84 eV, and the next band begins 7.15 eV above that.", "The rest of the states lies in shells that aren't named, such as most elements' outer s, or in no orbital, as between the atoms. At the conduction-band bottom it is so large that the named shells are a poor description. Most metals' empty p shells aren't projected on, so their neighbours' counts and shares take in part of that weight."]}, "run_times": {"this_property": ["Our DFT code, r²SCAN single point with density of states (18 atoms, 5×5×5 k-mesh, 10×10×10 k-mesh for the density of states): 14 s on 16 vCPUs (AMD EPYC)."]}}